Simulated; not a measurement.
{"formula": "CsLiSnTe2", "space_group": "C2/m", "property": "Bader charges", "method": {"name": "r²SCAN+rVV10, with Bader's analysis of the density", "program": "our DFT code", "known_error": "In our tests on over 100 crystals, our DFT code's and VASP's mean charges of an element differed by 0.01 e in the median, and by about 0.3 e at most, in perchlorates, where our DFT code's match a calculation with all the electrons."}, "notes": ["Sites are numbered by element in the order of the structure's list, and are given only where an element's atoms differ by 0.05 e or more.", "A Bader charge is not an oxidation state: in a salt it's usually smaller, and in an alloy it also counts how the atoms share the space.", "Our own script averages the atoms' charges, and gives any maximum of the density on a bond between two like atoms of a non-metal or metalloid to those atoms.", "The values leave out spin–orbit coupling.", "The remaining notes are on the crystal's structure and ground state.", "The gap in r²SCAN+rVV10 is typically 20 to 30% too narrow, by our tests."], "values": {"mean_charges_e": {"Cs": 0.77, "Li": 0.87, "Sn": 0.55, "Te": -1.1}, "charges_of_unlike_sites_e": {"Te1": -0.99, "Te2": -1.2}, "mean_basin_volumes_Å3": {"Cs": 41.5, "Li": 3.9, "Sn": 35.8, "Te": 53.6}}, "structure": {"cell": {"a": 16.243, "b": 4.556, "c": 10.565, "beta": 92.59}, "sites": [["Cs", "4i", 0.1438, 0, 0.3072], ["Li", "4i", 0.1995, 0, 0.9306], ["Sn", "4i", 0.4378, 0, 0.2291], ["Te", "4i", 0.1591, 0, 0.6689], ["Te", "4i", 0.3699, 0, 0.9774]], "relaxed_in": "r²SCAN+rVV10", "starting_structure": "a calculated one from the Alexandria database"}, "ground_state": {"method": "r²SCAN+rVV10", "program": "our DFT code", "energy_above_hull_meV_per_atom": 72, "magnetic_order": "none"}, "notes_on_the_results": {"notes": ["The basins leave out 4% of the cell, where the density is under 0.001 electrons per bohr³."]}, "run_times": {"this_property": ["Our DFT code, r²SCAN+rVV10 single point with Bader charges (10 atoms, 108 k-points): 18 s on 16 vCPUs (Intel Xeon)."]}}